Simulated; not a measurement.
{"formula": "NiS3O9", "space_group": "Cc", "property": "surface energy and band edges", "of": {"face": "(2 0 -1)", "terminations": ["half a plane of O, with SO at 1.43 Å, NiO at 1.89 Å, 2 O at 2.05 Å, O at 2.26 Å, S at 2.41 Å, 2 O at 3.31 Å and 2 O at 3.80 Å beneath it as cut", "S, with 2 O at 0.47 Å, half a plane of O at 0.98 Å and S at 1.86 Å beneath it as cut"]}, "method": {"name": "r²SCAN+U (U = 2.4 eV on Ni) on a slab", "program": "dft"}, "notes": ["The cut isn't flat, but goes round some atoms.", "The cut breaks 5.5 Ni–O (2.00 to 2.16 Å) bonds per nm², for the two new faces together.", "The slab's two sides differ, so its energy and stress are their means, and any pair of numbers is in the order of the terminations.", "With a U, the d or f electrons at a face may have several states, and no other was sought.", "The slab is bare and stoichiometric. A learned potential (PET-OMat) chose its cut.", "The remaining notes are on the crystal's structure and ground state.", "In our tests on oxides of divalent Mn or Ni, the gap in r²SCAN with a U was mostly too narrow, by up to 1.8 eV.", "r²SCAN+U can choose the wrong magnetic order, or give one to a crystal that really has none."], "caution": "Some of these results are doubtful; see the notes after them.", "values": {"mean_surface_energy_J_per_m2": null, "ionisation_energy_eV": null, "electron_affinity_eV": null}, "structure": {"cell": {"a": 13.49, "b": 7.14, "c": 9.301, "beta": 126.18}, "sites": [["Ni", "4a", 0, 0.2507, 0], ["S", "4a", 0.1162, 0.435, 0.81], ["S", "4a", 0.2242, -0.034, 0.8054], ["S", "4a", 0.3537, 0.4674, 0.6361], ["O", "4a", 0.0817, 0.2849, 0.6876], ["O", "4a", 0.061, 0.4341, 0.9056], ["O", "4a", 0.1088, 0.3771, 0.2413], ["O", "4a", 0.1651, 0.0857, 0.1205], ["O", "4a", 0.2625, 0.4004, 0.9569], ["O", "4a", 0.2843, 0.3096, 0.6241], ["O", "4a", 0.3558, 0.0635, 0.4207], ["O", "4a", 0.3892, 0.4, 0.277], ["O", "4a", 0.4547, 0.4273, 0.6246]], "relaxed_in": "r²SCAN+U (U = 2.4 eV on Ni)", "starting_structure": "a calculated one from the Alexandria database", "slab": {"atoms": 78, "thickness_A": 20.0, "surface_cell": {"a": 7.14, "b": 8.41, "gamma": 115.1}}}, "ground_state": {"method": "r²SCAN+U", "program": "dft", "energy_above_hull_meV_per_atom": 43, "magnetic_order": "antiferromagnetic"}, "notes_on_the_results": {"notes": ["As cut, the slab has an electric field inside, from a polar cut or from charge that passes between its sides, and it wasn't relaxed. Another termination of this face needn't have one. Such a field tilts a slab's levels, and makes its energy depend on its thickness. So its figures are unreliable, and none is given as a value.", "The remaining notes are on the crystal's structure and ground state.", "The crystal's relaxation moved far from the starting structure."], "on_the_method": {"known_error": "None applies, since it gives no value."}}, "run_times": {"this_property": ["The learned potential PET-OMat, first guess at the structure, which DFT may not use (26 atoms): 16 s on 4 vCPUs (AMD EPYC).", "The learned potential PET-OMat, screening and relaxations of candidate slabs, 6 runs (at most 96 atoms): from 1.8 min (1 face) to 7.5 min (12 faces) on 16 vCPUs, summing to 21 min.", "r²SCAN+U single point, 34 runs (spin-polarised): from 21 s (26 atoms, 36 k-points) to 27 min (130 atoms, 35 k-points, cell with vacuum) on 16 vCPUs, summing to 3.6 h.", "r²SCAN+U single point (26 atoms, 665 k-points, spin-polarised): 13 s on one H100 GPU.", "r²SCAN+U single point (26 atoms, 42 k-points, spin-polarised): 40 s on 4 vCPUs (AMD EPYC).", "r²SCAN+U relaxation in a fixed cell, 4 runs (4 k-points, spin-polarised, cell with vacuum): from 2.3 min (78 atoms, 9 steps) to 20 min (130 atoms, 24 steps) on 16 vCPUs, summing to 29 min.", "r²SCAN+U single point with band energies, 3 runs (spin-polarised): from 22 s (26 atoms, 3×3×3 k-mesh, bands at 1 k-point) to 9.4 min (130 atoms, 6 k-points, bands at 14 k-points, cell with vacuum) on 16 vCPUs (Intel Xeon), summing to 18 min.", "HSE06 single point with band energies (26 atoms, 3×3×3 k-mesh, bands at 3 k-points, spin-polarised): 2.6 min on 16 vCPUs (Intel Xeon).", "HSE06 single point (78 atoms, 4 k-points, spin-polarised, cell with vacuum): 8.4 min on 16 vCPUs (Intel Xeon).", "Together these used 79 vCPU-hours and 13 s of an H100.", "These runs were for 12 cuts of its faces together."]}}